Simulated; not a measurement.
{"series": "Capture at the levels of Mg_Hf–Ta_Hf in monoclinic HfO₂", "what_changes": "the charge", "about": "These values are gathered from the members' own records, and the series may have further members that aren't given here. A pair of members is compared in the methods that have both. The methods disagree on it if two put it in opposite orders, each by more than any stated margin, and it's otherwise too close to tell if one is within that margin. Signs are counted likewise. A percentage is null where the mean size is within the margin. Agreement between methods doesn't show that they're right.", "quantities": [{"quantity": "the level above the valence band, in eV", "methods_and_checks": ["DFT, in supercells of 120 to 224 sites, with the screened hybrid HSE06, r²SCAN with 1/ε∞ of exact exchange (DD-r²SCAN), the middle-range hybrid HISS and plain r²SCAN. Each has its own band edges and its own curves, along the line between the two charges' minima. A small v is a vacancy. HSE06's levels passed their lab check, missing 55 measured ones, mostly in Si, Ge and GaN, by 0.13 eV on average (10% of the gap), while HISS's and r²SCAN's failed it. HSE06's differences within a host missed by 0.14 eV, nearly their own mean size, its only three in oxides were about 0.4 eV too shallow, and no gate oxide or silicon nitride was checked."], "members": [{"member": "(+1/0)", "note": "0 is never the stable charge. Its own record has further notes.", "HSE06": 1.43, "DD-r²SCAN": 1.6, "HISS": 1.9, "r²SCAN": 0.39}, {"member": "(0/-1)", "note": "0 is never the stable charge. Its own record has further notes.", "HSE06": 0.87, "DD-r²SCAN": 1.39, "HISS": 1.46, "r²SCAN": 0.2}, {"member": "(-1/-2)", "HSE06": 5.06, "DD-r²SCAN": 5.46, "HISS": 5.6, "r²SCAN": 4.32}, {"member": "(-2/-3)", "note": "Its own record has further notes. It's outside the gap in r²SCAN.", "HSE06": 5.65, "DD-r²SCAN": 6.07, "HISS": 6.34, "r²SCAN": 4.77}], "agreement": {"margin": 0.03, "all methods": {"on_each_member's_sign": {"agree": 4, "disagree": 0}, "on_each_pair's_order": {"agree": 6, "disagree": 0}}, "DD-r²SCAN against HSE06": {"on_each_member's_sign": {"agree": 4, "disagree": 0}, "on_each_pair's_order": {"agree": 6, "disagree": 0}, "mean_difference": 0.378, "mean_absolute_difference_as_percent_of_the_mean_size": 11.6, "mean_absolute_difference_in_changes_between_members_as_percent_of_their_mean_size": 6.0}, "HISS against HSE06": {"on_each_member's_sign": {"agree": 4, "disagree": 0}, "on_each_pair's_order": {"agree": 6, "disagree": 0}, "mean_difference": 0.572, "mean_absolute_difference_as_percent_of_the_mean_size": 17.6, "mean_absolute_difference_in_changes_between_members_as_percent_of_their_mean_size": 4.0}, "r²SCAN against HSE06": {"on_each_member's_sign": {"agree": 4, "disagree": 0}, "on_each_pair's_order": {"agree": 6, "disagree": 0}, "mean_difference": -0.833, "mean_absolute_difference_as_percent_of_the_mean_size": 25.6, "mean_absolute_difference_in_changes_between_members_as_percent_of_their_mean_size": 7.0}}}, {"quantity": "the mean of the two charges' relaxation energies, in eV", "methods_and_checks": ["DFT, in supercells of 120 to 224 sites, with the screened hybrid HSE06, r²SCAN with 1/ε∞ of exact exchange (DD-r²SCAN), the middle-range hybrid HISS and plain r²SCAN. Each has its own band edges and its own curves, along the line between the two charges' minima. A small v is a vacancy. These missed their lab check: 20 in HSE06, mostly in GaN, were too large by 0.17 eV on average (53% of their mean), as an offset and not a factor, though changes within a host were good to 28%."], "members": [{"member": "(+1/0)", "note": "0 is never the stable charge. Its own record has further notes. HSE06's, HISS's and r²SCAN's rest on an extended curve. In DD-r²SCAN the relaxation energy of Mg_Hf–Ta_Hf(+1) is from a calculated point that the curves leave out, where the carrier has partly spread.", "HSE06": 3.45, "DD-r²SCAN": 3.59, "HISS": 3.98}, {"member": "(0/-1)", "note": "0 is never the stable charge. Its own record has further notes. HSE06's, DD-r²SCAN's and r²SCAN's rest on an extended curve.", "HSE06": 1.26, "DD-r²SCAN": 1.41, "HISS": 1.52}, {"member": "(-1/-2)", "note": "r²SCAN's rests on an extended curve.", "HSE06": 0.87, "DD-r²SCAN": 0.92, "HISS": 0.97, "r²SCAN": 0.75}, {"member": "(-2/-3)", "note": "Its own record has further notes. r²SCAN's rests on an extended curve.", "HSE06": 0.76, "DD-r²SCAN": 0.84, "HISS": 0.88, "r²SCAN": 0.64}]}, {"quantity": "the classical barrier to capturing an electron, in eV, where the level is in the gap and the curves give one under 2.5", "methods_and_checks": ["DFT, in supercells of 120 to 224 sites, with the screened hybrid HSE06, r²SCAN with 1/ε∞ of exact exchange (DD-r²SCAN), the middle-range hybrid HISS and plain r²SCAN. Each has its own band edges and its own curves, along the line between the two charges' minima. A small v is a vacancy. These missed their lab check: half of 16 in HSE06 were 0.12 to 2.3 eV where the measured activation energy is under 0.09, so a high one doesn't show that the real capture is slow."], "members": [{"member": "(+1/0)", "note": "0 is never the stable charge. Its own record has further notes. HSE06's, DD-r²SCAN's, HISS's and r²SCAN's rest on an extended curve.", "HSE06": 0.0, "DD-r²SCAN": 0.02, "HISS": 0.0, "r²SCAN": 0.01}, {"member": "(0/-1)", "note": "0 is never the stable charge. Its own record has further notes."}, {"member": "(-1/-2)", "note": "DD-r²SCAN's rests on an extended curve.", "HSE06": 0.01, "DD-r²SCAN": 0.02, "HISS": 0.0, "r²SCAN": 0.07}, {"member": "(-2/-3)", "note": "Its own record has further notes.", "DD-r²SCAN": 0.03}]}, {"quantity": "the classical barrier to capturing a hole, in eV, where the level is in the gap and the curves give one under 2.5", "methods_and_checks": ["DFT, in supercells of 120 to 224 sites, with the screened hybrid HSE06, r²SCAN with 1/ε∞ of exact exchange (DD-r²SCAN), the middle-range hybrid HISS and plain r²SCAN. Each has its own band edges and its own curves, along the line between the two charges' minima. A small v is a vacancy. These missed their lab check: half of 16 in HSE06 were 0.12 to 2.3 eV where the measured activation energy is under 0.09, so a high one doesn't show that the real capture is slow."], "members": [{"member": "(+1/0)", "note": "0 is never the stable charge. Its own record has further notes."}, {"member": "(0/-1)", "note": "0 is never the stable charge. Its own record has further notes. HSE06's, DD-r²SCAN's and r²SCAN's rest on an extended curve.", "HSE06": 0.02, "DD-r²SCAN": 0.0, "HISS": 0.0}, {"member": "(-1/-2)", "note": "HSE06's is over 2.5."}, {"member": "(-2/-3)", "note": "Its own record has further notes. HSE06's is over 2.5."}]}]}